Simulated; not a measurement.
{"formula": "ZnSb2O3Br2", "space_group": "P-1", "property": "orbital make-up of the electronic states", "method": {"name": "r²SCAN+rVV10, with Löwdin's projections of the states", "program": "our DFT code", "known_error": "In our tests on 61 crystals, our DFT code and VASP agreed within 0.05 eV on a centre and 1 point on a share nine times in ten, but another choice of orbitals often changes a share by 10 to 60% of itself, and typically moves a centre by 0.1 eV, or by 0.3 for an early metal's d and 0.7 for a metal's p."}, "notes": ["Our DFT code projects the states on free atoms' orbitals, made orthogonal by Löwdin's method, and our own script averages over energy, so counts and shares are approximate.", "A shell's centre is the mean energy of the middle 80% of its filled states, over all its element's atoms, and its marks are the means around their 10% and 90% points. Its count includes its share of the bonds, so a formally empty shell has one too.", "What a shell has below the lowest energy that is counted, as in the 2s bands of N, O and F, is left out, so its count can be short.", "In our tests against measurement (in arXiv:1505.05245 and arXiv:2007.11150), r²SCAN put the d states of Zn and Cd 1.6 to 3.2 eV too high.", "Energies are from the valence-band top, and states are counted down to −12 eV, or −17 for Zn 3d and Sb 5s. A shell may have gaps between its marks, so its centre is a mean and needn't be a level. Weight in a distant band can pull a mark far out, and the centre too.", "The shares of the highest filled and the lowest empty state are means over any states that are degenerate with them. Those within 0.3 eV can differ, since a flatter band nearby can outweigh that state.", "The rest of the states lies in shells that aren't named, such as most elements' outer s, or in no orbital, as between the atoms. Most metals' empty p shells aren't projected on, so their neighbours' counts and shares take in part of that weight.", "These states are calculated without spin–orbit coupling, which would split Br 4p and Sb 5p.", "The remaining notes are on the crystal's structure and ground state.", "The gap in r²SCAN+rVV10 is typically 20 to 30% too narrow, by our tests."], "structure": {"cell": {"a": 5.148, "b": 8.174, "c": 8.145, "alpha": 84.11, "beta": 89.7, "gamma": 82.89}, "sites": [["Zn", "2i", 0.0358, 0.4967, 0.2521], ["Sb", "2i", 0.4115, 0.6946, 0.9484], ["Sb", "2i", 0.4134, 0.695, 0.5118], ["O", "2i", 0.2647, 0.6291, 0.7374], ["O", "2i", 0.2783, 0.4808, 0.4413], ["O", "2i", 0.2797, 0.481, 0.0647], ["Br", "2i", 0.1491, 0.2132, 0.7819], ["Br", "2i", 0.2797, 0.1245, 0.2907]], "relaxed_in": "r²SCAN+rVV10", "starting_structure": "a calculated one from the Open Quantum Materials Database"}, "values": {"filled_shells": {"Zn 3d": {"electrons_per_atom": 9.9, "centre_eV": -5.11, "lower_mark_eV": -6.0, "upper_mark_eV": -3.1}, "Sb 5s": {"electrons_per_atom": 1.6, "centre_eV": -6.39, "lower_mark_eV": -9.5, "upper_mark_eV": -0.5}, "Sb 5p": {"electrons_per_atom": 1.6, "centre_eV": -3.49, "lower_mark_eV": -5.8, "upper_mark_eV": -0.7}, "O 2p": {"electrons_per_atom": 5.1, "centre_eV": -3.59, "lower_mark_eV": -7.3, "upper_mark_eV": -1.2}, "Br 4p": {"electrons_per_atom": 5.5, "centre_eV": -1.51, "lower_mark_eV": -3.7, "upper_mark_eV": -0.5}}, "shares_within_0.3_eV_of_the_valence_band_top_percent": {"Br 4p": 54, "O 2p": 18, "Sb 5s": 16, "Sb 5p": 10, "Zn 3d": 1, "the rest": 1}, "shares_within_0.3_eV_of_the_conduction_band_bottom_percent": {"Sb 5p": 71, "Br 4p": 8, "O 2p": 5, "Sb 5s": 1, "the rest": 14}, "shares_of_the_highest_filled_state_percent": {"Br 4p": 55, "Sb 5s": 17, "O 2p": 16, "Sb 5p": 10, "Zn 3d": 1, "the rest": 1}, "shares_of_the_lowest_empty_state_percent": {"Sb 5p": 70, "Br 4p": 8, "O 2p": 5, "Sb 5s": 1, "the rest": 16}}, "ground_state": {"method": "r²SCAN+rVV10", "program": "our DFT code", "energy_above_hull_meV_per_atom": 0, "magnetic_order": "none"}, "run_times": {"this_property": ["Our DFT code, r²SCAN+rVV10 single point with density of states (16 atoms, 45 k-points, 539-point k-mesh for the density of states): 44 s on 16 vCPUs (AMD EPYC)."]}}